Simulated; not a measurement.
{"material": "ZrO2 with Ge on 12.5% of the cation sites, with the dopants filling adjacent cation planes in turn, normal to the polar phase's b axis, stress-free", "wanted": "its permittivity, stiffness and piezoelectric constants", "series": ["ZrO2 with 4 Ge on cation sites, in a cell of 32 formula units, stress-free: the dopants' arrangement changes", "ZrO2 with 4 X on cation sites, in a cell of 32 formula units, with the dopants filling adjacent cation planes in turn, normal to the polar phase's b axis, stress-free: the element X changes", "ZrO2 with n Ge on cation sites, in a cell of 32 formula units, with the dopants filling adjacent cation planes in turn, normal to the polar phase's b axis, stress-free: the number n changes"], "method": "Plane-wave PAW DFT in our DFT code, at 0 K, in a neutral periodic cell of 32 formula units, Zr28Ge4O64, with a smooth cutoff centred at 570 eV (510 in HSE06). Structures were searched with the learned potential PET-MAD, and relaxed on the forces of r²SCAN+rVV10. The search for the tetragonal phase leans against forms in which Hf and Zr lose their eighth bond, so such a form can lie lower. The cell's edges are relaxed and its angles held, but for the monoclinic one. Values in r²SCAN, PBEsol, LDA and HSE06 are each relaxed again in that functional, on its own lattice. Gaps are between the last filled and the first empty level on four k-points that include Γ, after a search for lower electronic states. Optical permittivities and Born charges are by perturbation theory, on k-points that our DFT code refines. The ions' harmonic response, the stiffness and the Berry phases are by finite differences on the k-point (¼, ¼, ¼), and in HSE06 on those four points.", "definitions": "Permittivities are relative and at fixed strain, stiffnesses are at fixed field, and piezoelectric constants are the proper ones. All are those of one domain, with no part from moving walls, hopping defects or a change of phase. Axes 1, 2 and 3 are x, y and z, which lie along or near each cell's a, b and c. In the polar phase a is the long axis, and c points along the polarisation as counted from the fluorite structure. The tetragonal phase has a cell like the fluorite's, and its fourfold axis is that of its largest shift, which is usually a. d33f is along c, with the plane across it clamped. A mean is a third of the trace. The effective polar frequency is that at which one vibration with all the Born charges' strength would give the ions' part of the permittivity. The shifts are means along axis 3, for a field or a strain along it, and linearity is tested only there. Coordinations are Hoppe's effective ones.", "known_errors": ["Mean errors of r²SCAN+rVV10 against measurements at room temperature, with marks that were set beforehand: monoclinic and polar fluorites' static permittivity, 17% on 4 values (mark 25%); bulk yttria-stabilised zirconia's static permittivity, 21% on 4 values (mark 20%) and 44% on 1 change with doping, which misses; doped tetragonal and cubic films' static permittivity, 41% on 6 values (mark 25%), which misses; yttria-stabilised zirconia's optical permittivity, 9% on 1 value (mark 10%).", "For HfO2 and its alloys alone, the sizes were off by these amounts: static permittivity −31 to +145% (8 values).", "For ZrO2 and its alloys alone, the sizes were off by these amounts: static permittivity −11 to +27% (6 values); optical permittivity +9% (1 value).", "Laboratories differ by up to about half on these permittivities. Stiffnesses, piezoelectric constants, strained films and uncompensated vacancies weren't checked against measurements.", "Against denser k-meshes, in one or two doped cells, the semilocal permittivities, stiffnesses and e33 moved by 0.2% at most, and the shears' e by under 2%, but the one k-point splits tetragonal HfO2's two equal principal values by up to 6%.", "In 16 polar cells VASP, along our DFT code's patterns of shifts, differed on average by 2.9% in the ions' part of ε33, 3.7% in e33 and 0.6% in C33.", "In 3 doped hafnias, the standard deviation between two or three quasi-random arrangements was 0 to 2% in the monoclinic phase's mean static permittivity, 1 to 5% in the polar one's, 18 to 39% in the tetragonal one's and 7 to 43% in e33.", "In 5 doped zirconias, the standard deviation between two or three quasi-random arrangements was 0 to 1% in the monoclinic phase's mean static permittivity, 1 to 10% in the polar one's, 2 to 7% in the tetragonal one's and 3 to 32% in e33."], "doubts": ["Some of these results are doubtful; see the notes after them."], "phases": {"polar orthorhombic (Pca2₁)": {"not_found": "It relaxed to a structure nearer to the tetragonal phase. It ended 0.20 Å rms from the pure tetragonal phase, with 0 atoms over 0.7 Å from its sites, and 12% of the way to the monoclinic phase."}, "tetragonal (P4₂/nmc)": {"mean_static_permittivity": {"r²SCAN+rVV10": 29.9, "r²SCAN": 32.3, "PBEsol": 31.3, "LDA": 28.7, "HSE06": 30.5}, "static_permittivity's_principal_values": {"r²SCAN+rVV10": [21.7, 33.0, 34.9], "r²SCAN": [20.8, 37.5, 38.5], "PBEsol": [24.6, 32.4, 37.0], "LDA": [26.3, 26.6, 33.1], "HSE06": [21.3, 34.6, 35.6]}, "mean_optical_permittivity": {"r²SCAN+rVV10": 5.01, "r²SCAN": 4.98, "PBEsol": 5.48, "LDA": 5.46, "HSE06": 4.65}, "Hill_bulk_and_shear_moduli_GPa": {"r²SCAN+rVV10": [204, 76]}, "gap_eV": {"r²SCAN+rVV10": 4.45, "r²SCAN": 4.46, "PBEsol": 3.9, "LDA": 3.94, "HSE06": 5.67}, "lattice_constants_A": {"r²SCAN+rVV10": [5.16, 5.024, 5.086], "r²SCAN": [5.192, 5.034, 5.089], "PBEsol": [5.084, 5.014, 5.131], "LDA": [5.061, 4.978, 5.064], "HSE06": [5.164, 5.018, 5.074]}, "share_of_Hf_and_Zr_with_eight_bonds_of_those_that_vacancies_allow": {"r²SCAN+rVV10": 1.0, "r²SCAN": 1.0, "PBEsol": 1.0, "LDA": 1.0, "HSE06": 1.0}, "what_explains_them_in_r²SCAN+rVV10": {"volume_per_cation_site_A3": 32.96, "density_g_per_cm3": 6.091, "by_element": {"Ge": {"coordination": 4.0, "bond_A": 1.783, "bader_charge_e": 2.5, "mean_born_charge_e": 3.95, "shift_against_O_pm_per_MV_per_cm": 0.65}, "Zr": {"coordination": 6.9, "bond_A": 2.161, "bader_charge_e": 2.7, "mean_born_charge_e": 5.41, "shift_against_O_pm_per_MV_per_cm": 1.13}, "O": {"coordination": 2.9, "bond_A": 2.071, "bader_charge_e": -1.34, "mean_born_charge_e": -2.62}}, "anions'_mean_tetragonal_shift_along_a_b_c_A": [0.26, 0.0, 0.16], "effective_polar_frequency_per_cm": 270, "ions'_part_of_the_permittivity_33": {"linear": 28.0, "between fields of ±1 MV/cm": 28.1}}}, "monoclinic (P2₁/c)": {"mean_static_permittivity": {"r²SCAN+rVV10": 19.2, "r²SCAN": 19.4, "PBEsol": 19.8, "LDA": 18.9, "HSE06": 18.6}, "static_permittivity's_principal_values": {"r²SCAN+rVV10": [16.5, 19.7, 21.3], "r²SCAN": [16.6, 19.9, 21.6], "PBEsol": [17.2, 20.4, 21.9], "LDA": [16.5, 19.4, 20.8], "HSE06": [16.2, 19.0, 20.6]}, "mean_optical_permittivity": {"r²SCAN+rVV10": 4.78, "r²SCAN": 4.76, "PBEsol": 5.21, "LDA": 5.19, "HSE06": 4.44}, "Hill_bulk_and_shear_moduli_GPa": {"r²SCAN+rVV10": [200, 88]}, "gap_eV": {"r²SCAN+rVV10": 4.27, "r²SCAN": 4.25, "PBEsol": 3.61, "LDA": 3.62, "HSE06": 5.4}, "lattice_constants_A": {"r²SCAN+rVV10": [5.361, 5.086, 5.116], "r²SCAN": [5.376, 5.099, 5.131], "PBEsol": [5.343, 5.082, 5.123], "LDA": [5.298, 5.044, 5.084], "HSE06": [5.357, 5.09, 5.118]}, "what_explains_them_in_r²SCAN+rVV10": {"angles_deg": [90.0, 90.0, 98.3], "volume_per_cation_site_A3": 34.51, "density_g_per_cm3": 5.818, "by_element": {"Ge": {"coordination": 4.8, "bond_A": 1.86, "bader_charge_e": 2.52, "mean_born_charge_e": 4.32, "shift_against_O_pm_per_MV_per_cm": 0.54}, "Zr": {"coordination": 6.5, "bond_A": 2.131, "bader_charge_e": 2.69, "mean_born_charge_e": 5.27, "shift_against_O_pm_per_MV_per_cm": 0.58}, "O": {"coordination": 3.1, "bond_A": 2.085, "bader_charge_e": -1.33, "mean_born_charge_e": -2.57}}, "effective_polar_frequency_per_cm": 349, "ions'_part_of_the_permittivity_33": {"linear": 14.8, "between fields of ±1 MV/cm": 14.9}}}}, "changes": {"from": "ZrO2 with Ge on 12.5% of the cation sites, stress-free", "the tetragonal phase's mean static permittivity": {"methods_agree_on_the_sign": "yes", "note": "In at least one method the other case's tetragonal cell is far from its pure phase."}, "the monoclinic phase's mean static permittivity": {"r²SCAN+rVV10": -1.4, "r²SCAN": -1.2, "PBEsol": -0.8, "LDA": -1.0, "HSE06": -1.4, "methods_agree_on_the_sign": "yes", "note": "In at least one method the other case's monoclinic cell is far from its pure phase."}}, "r²SCAN+rVV10_structure_of_the_tetragonal_phase": {"cell_A": [[10.32, 0.0, 0.0], [0.0, 10.047, 0.0], [0.0, 0.0, 10.172]], "fractional_positions": {"Ge": "0.0000 0.0002 0.0014; 0.0000 0.0001 0.4971; 0.2523 0.0001 0.7493; 0.7477 0.0001 0.7492", "Zr": "0.0000 0.2508 0.2493; 0.0000 0.2393 0.7493; 0.0000 0.5001 0.9930; 0.0000 0.5001 0.5056; 0.0000 0.7494 0.2492; 0.9999 0.7610 0.7493; 0.2485 0.0002 0.2493; 0.2463 0.2482 0.0035; 0.2549 0.2466 0.5043; 0.2462 0.5001 0.2493; 0.2456 0.5002 0.7493; 0.2549 0.7537 0.9943; 0.2463 0.7522 0.4950; 0.5000 0.0001 0.9988; 0.5000 0.0002 0.4997; 0.5000 0.2507 0.2493; 0.5000 0.2532 0.7493; 0.5000 0.5002 0.9988; 0.5000 0.5002 0.4998; 0.5000 0.7496 0.2493; 0.5000 0.7472 0.7493; 0.7515 0.0002 0.2493; 0.7451 0.2466 0.9943; 0.7537 0.2482 0.4951; 0.7538 0.5001 0.2492; 0.7543 0.5002 0.7493; 0.7537 0.7521 0.0035; 0.7450 0.7537 0.5042", "O": "0.1520 0.1480 0.1560; 0.1016 0.1042 0.3998; 0.1651 0.1254 0.6624; 0.0824 0.1241 0.9091; 0.1050 0.3846 0.1149; 0.1465 0.3580 0.3624; 0.1053 0.3677 0.6151; 0.1433 0.3674 0.8632; 0.1464 0.6423 0.1362; 0.1050 0.6157 0.3836; 0.1433 0.6329 0.6353; 0.1053 0.6326 0.8834; 0.1016 0.8960 0.0988; 0.1520 0.8522 0.3425; 0.0824 0.8763 0.5895; 0.1651 0.8749 0.8362; 0.3949 0.1302 0.1128; 0.3538 0.1247 0.3663; 0.4115 0.1451 0.6063; 0.3403 0.1032 0.8619; 0.3537 0.3762 0.1307; 0.3957 0.3712 0.3824; 0.3547 0.3846 0.6295; 0.3936 0.3623 0.8840; 0.3956 0.6291 0.1162; 0.3537 0.6240 0.3679; 0.3935 0.6380 0.6146; 0.3547 0.6157 0.8692; 0.3538 0.8757 0.1322; 0.3949 0.8701 0.3858; 0.3403 0.8971 0.6367; 0.4115 0.8551 0.8923; 0.6462 0.1247 0.1322; 0.6050 0.1302 0.3857; 0.6596 0.1032 0.6367; 0.5884 0.1452 0.8923; 0.6043 0.3713 0.1162; 0.6462 0.3762 0.3679; 0.6064 0.3623 0.6146; 0.6453 0.3846 0.8692; 0.6462 0.6241 0.1307; 0.6042 0.6291 0.3824; 0.6452 0.6158 0.6294; 0.6064 0.6380 0.8839; 0.6050 0.8701 0.1128; 0.6462 0.8756 0.3663; 0.5884 0.8552 0.6062; 0.6596 0.8971 0.8618; 0.8984 0.1043 0.0988; 0.8480 0.1480 0.3426; 0.9175 0.1240 0.5895; 0.8349 0.1254 0.8362; 0.8535 0.3580 0.1362; 0.8949 0.3846 0.3837; 0.8567 0.3673 0.6354; 0.8947 0.3677 0.8834; 0.8949 0.6157 0.1148; 0.8534 0.6423 0.3623; 0.8946 0.6326 0.6150; 0.8567 0.6330 0.8631; 0.8479 0.8523 0.1560; 0.8984 0.8960 0.3998; 0.8348 0.8749 0.6624; 0.9175 0.8763 0.9091"}}, "notes_on_the_results": {"doubts": ["In r²SCAN+rVV10 and r²SCAN the monoclinic cell lies 25 to 26% of the way from the pure phase to the polar phase, so its permittivity can be far from an undistorted one's."]}, "run_times": ["one phase's search with PET-MAD, and its r²SCAN+rVV10 relaxations in our DFT code, 6 runs (96 atoms): 182 to 632 s each on 8 vCPUs (AMD EPYC).", "r²SCAN+rVV10 relaxations and responses to fields and strains, for 2 phases, in our DFT code (96 atoms): 1,737 s on 16 vCPUs (AMD EPYC).", "the phases relaxed again in r²SCAN, in our DFT code, with steps from PET-MAD (96 atoms): 185 s on 8 vCPUs (AMD EPYC).", "r²SCAN relaxations and responses to fields and strains, for 2 phases, in our DFT code (96 atoms): 737 s on 16 vCPUs (AMD EPYC).", "the phases relaxed again in PBEsol, in our DFT code, with steps from PET-MAD (96 atoms): 124 s on 8 vCPUs (AMD EPYC).", "PBEsol relaxations and responses to fields and strains, for 2 phases, in our DFT code (96 atoms): 892 s on 16 vCPUs (AMD EPYC).", "the phases relaxed again in LDA, in our DFT code, with steps from PET-MAD (96 atoms): 167 s on 8 vCPUs (AMD EPYC).", "LDA relaxations and responses to fields and strains, for 2 phases, in our DFT code (96 atoms): 917 s on 16 vCPUs (AMD EPYC).", "HSE06 relaxations and responses to fields and strains, for 2 phases, in our DFT code (96 atoms): 145 s on one H200."]}